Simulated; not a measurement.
{"formula": "La4N2Se3", "space_group": "C2/c", "property": "point defect", "of": {"defect": "Se vacancy", "site": ["Se", "4e", 0, 0.4031, 0.25]}, "method": {"name": "DD-RSH-CAM supercell at one k-point, with the atoms held where r²SCAN+rVV10 left them after a search in PBEsol, and corrected for its size", "program": "VASP 6.6.1, with our DFT code for the band gap and the permittivities, and pydefect 0.10.1 for the correction", "known_error": "Seven anion vacancies' levels were 0.2 eV from measured ones on average."}, "notes": ["The remaining notes are on the crystal's structure and ground state.", "The gap in r²SCAN+rVV10 is typically 20 to 30% too narrow, by our tests."], "caution": "Some of these results are doubtful; see the notes after them.", "structure": {"cell": {"a": 13.347, "b": 10.342, "c": 6.57, "beta": 89.96}, "sites": [["La", "8f", 0.1255, 0.1816, 0.0295], ["La", "8f", 0.1647, 0.422, 0.5741], ["N", "8f", 0.2058, 0.3745, 0.9164], ["Se", "4e", 0, 0.4031, 0.25], ["Se", "8f", 0.1162, 0.1308, 0.5356]], "relaxed_in": "r²SCAN+rVV10", "starting_structure": "a calculated one from the Materials Project"}, "values": {"host_band_gap_eV": 2.6, "stable_charges": [2, 1, 0], "further_charges_may_be_stable": true, "transition_levels": [{"charges": "+2/+1", "above_valence_band_eV": 1.88, "below_conduction_band_eV": 0.72}, {"charges": "+1/0", "above_valence_band_eV": 2.57, "below_conduction_band_eV": 0.03}]}, "ground_state": {"method": "r²SCAN+rVV10", "program": "our DFT code", "energy_above_hull_meV_per_atom": 0, "magnetic_order": "none"}, "notes_on_the_results": {"notes": ["Charges from +2 to 0 were calculated, in a supercell of 54 atoms whose images lie 10.3 Å apart. There, at one mean-value k-point, away from Γ, VASP relaxed six defect structures with PBEsol, and then, with r²SCAN+rVV10, the best at each charge that the defect held. A relaxation stops, often at its first step in the second functional, once it is predicted to gain under 4 meV more in the first or 8 meV in the second, and that gain is counted. One that runs out of steps may have up to 50 meV left. The size correction (after Kumagai and Oba) uses a static permittivity of 15 to 23 by axis. Of two sites it is on the one that is lowest at a charge of +2, by 0.25 eV in PBEsol. Its other charges were started only there, and on another site its levels may differ.", "VASP then ran DD-RSH-CAM on three of the defect's structures and on the perfect cell, with the atoms held. Those are the states that were stable in r²SCAN or might become so, and the hybrid hasn't tested any other charge. The valence-band top is the perfect cell's highest level, moved by r²SCAN's step from its k-point to the true top, and the gap of 2.6 eV is DD-RSH-CAM's by our DFT code. DD-RSH-CAM's share of exact exchange falls from 100% at short range to 15% at long range, which is the inverse of the crystal's electronic permittivity, and is half way between at 0.4 Å.", "As the Fermi level rises through the gap, the defect's charge goes from +2 to +1, then 0. (+2/+1) lies 1.88 eV above the valence-band top and 0.72 eV below the conduction-band bottom. (+1/0) lies 2.57 eV above the valence-band top and 0.03 eV below the conduction-band bottom. No negative state was found to be stable in the gap.", "Counting from the valence-band top, the study from r²SCAN+rVV10's energies, in HSE06's gap of 2.4 eV, has (+2/+1) at 1.61 eV; (+1/0) at 2.34 eV. That puts (+2/+1) 0.77 eV and (+1/0) 0.05 eV below HSE06's conduction-band bottom.", "At a charge of +2, its 6 nearest La (at first 3.07 to 3.19 Å away) move about 0.1 Å outwards, its 2 nearest N (at first 3.53 Å away) move about 0.1 Å inwards, and its 2 nearest Se (at first 3.72 Å away) move about 0.25 Å inwards. At a charge of +1, with one unpaired electron and 69% of the atoms' spin on six La, its 6 nearest La (at first 3.07 to 3.19 Å away) move about 0.05 Å outwards, its 2 nearest N (at first 3.53 Å away) move about 0.1 Å inwards, and its 2 nearest Se (at first 3.72 Å away) move about 0.15 Å inwards. At a charge of 0, its 6 nearest La (at first 3.07 to 3.19 Å away) move by under 0.05 Å on average, its 2 nearest N (at first 3.53 Å away) move about 0.1 Å inwards, and its 2 nearest Se (at first 3.72 Å away) move about 0.1 Å inwards.", "Much of the conduction-band bottom lies on La, whose 4f levels r²SCAN+rVV10 misplaces, so the defect's levels are less sure than usual. No run was made at a negative charge, since the search stops where PBEsol shows no level of the defect's own for more electrons, so such a state isn't ruled out.", "The study in r²SCAN has these doubts, which the hybrid hasn't tested. With the Fermi level at the valence-band top, N on Se's site and a distant vacancy of N together cost 0.7 eV less, so there this vacancy may turn into such a pair.", "Another form of this crystal is 2 meV per atom lower, so this one may be unstable to a distortion that this supercell can't hold."]}, "run_times": {"this_property": ["Our DFT code, r²SCAN DFPT permittivity and Born charges with their ground state (18 atoms, 32 k-points, further k-points of its own for the field's response): 44 s on 16 vCPUs (AMD EPYC).", "Our DFT code, RPA@r²SCAN dielectric matrix at one q-point with its ground state (18 atoms, 2 k-points, 1,892 empty bands, 150 eV screening cutoff): 58 s on 16 vCPUs (AMD EPYC).", "Our DFT code, DD-RSH-CAM single point (18 atoms, 36 k-points): 3.5 min on 32 vCPUs (AMD EPYC).", "Our DFT code, DD-RSH-CAM's screened stand-in single point with band energies (18 atoms, 36 k-points, bands at 5 k-points): 4.2 min on 32 vCPUs (AMD EPYC).", "Our DFT code, r²SCAN single point (18 atoms, 24 k-points): 17 s on 4 vCPUs (AMD EPYC).", "Our DFT code, r²SCAN single point (18 atoms, 90 k-points): 15 s on 16 vCPUs (AMD EPYC).", "Our DFT code, r²SCAN single point with band energies, 3 runs (18 atoms, 24 k-points): from 12 s (bands at 63 k-points) to 19 s (bands at 66 k-points) on 16 vCPUs, summing to 46 s.", "Our DFT code, r²SCAN single point with band energies (18 atoms, 24 k-points, bands at 15 k-points): 21 s on 4 vCPUs (AMD EPYC).", "Our DFT code, HSE06 single point with band energies (18 atoms, 36 k-points, bands at 5 k-points): 4.5 min on 32 vCPUs (AMD EPYC).", "Our DFT code, r²SCAN single point with band energies (18 atoms, 50 k-points, bands at 4 k-points): 31 s on 4 vCPUs (AMD EPYC).", "Our DFT code, r²SCAN DFPT Γ-point phonons, permittivity and Born charges with their ground state (18 atoms, 32 k-points, further k-points of its own for the field's response): 83 s on 16 vCPUs (AMD EPYC).", "pydefect, finite-size charge corrections, 8 runs: 2 to 5 s each on 4 vCPUs (AMD EPYC), summing to 23 s.", "Its runs, timed or not, include those on the perfect crystal, and the semilocal search for the defect's structures."]}}